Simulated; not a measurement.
{"title": "On bare monoclinic ZrO₂(-111), one Zr atom takes 4 SCH₃", "sort": "removal by an acid", "process": "A model of a step in thermal atomic layer etching. Materials and reagents are varied systematically, so this pair needn't be a known or workable etch.", "surface": "bare monoclinic ZrO₂(-111). The reacting atom is one of the top Zr atoms, chosen for its low coordination. It starts with 6 O as neighbours.", "notation": "Each energy is that of its equation's right side less the left, so it's negative where energy is released. What isn't in square brackets is a gas.", "series": [{"series": "On oxides, a metal atom takes 4 SCH₃", "what_changes": "the surface", "here": "bare monoclinic ZrO₂(-111)"}, {"series": "On bare monoclinic ZrO₂(-111), one Zr atom takes 4 of an anionic ligand", "what_changes": "the ligand", "here": "SCH₃"}, {"series": "On bare monoclinic ZrO₂(-111), one Zr atom takes one SCH₃ after another", "what_changes": "their number", "here": 4}, {"series": "On oxides, a metal atom takes as many SCH₃ as its valence", "what_changes": "the surface", "here": "bare monoclinic ZrO₂(-111)"}], "method": {"slab": "The slab was cut from the bulk crystal, with 3 trilayers, of which the lowest is held. Its back is bare and relaxed. For this record DFT relaxed all but the 36 held atoms of the slab's 108 (Zr₃₆O₇₂), in a periodic cell of 11.97 by 12.18 Å at 114° (1.33 nm²) that is 27.5 Å high.", "dft": "Plane-wave PAW DFT in our DFT code, with a cutoff of 570 eV (around which the plane waves fade out), the Γ point alone, Gaussian smearing of 0.02 eV and a dipole correction. Each gas is one molecule in a box, at the same cutoff. Structures were converged on r²SCAN+rVV10's own forces, to 0.03 eV/Å unless a doubt says otherwise, by our optimiser, in which a learned potential only chooses the next point. Each energy is then a single point with a search for lower electronic states, magnetic ones included. The values in HSE06-D3(BJ), rev-vdW-DF2, RPBE and ωB97M-V are such single points on r²SCAN+rVV10's structures, and not those methods' own minima or saddles. RPBE has no dispersion term, so can put a state that dispersion binds, as it does a large adsorbed molecule, far too high.", "search": "Each changed surface was searched with the potential PET-MAD-S 1.6, learned from r²SCAN without spin, with D3(BJ) added, in 528 to 816 relaxations from random starts, short hot dynamics, ligands placed anew, hops of anions and hops of protons. Only forms in which every ligand is whole and bonded to the reacting atom, and no other metal atom has moved by over 1.6 Å, were counted. Those counts include a deeper search, from new starts and with more moves of anions, for the surface with 3 SCH₃ on its Zr atom and 3 H on its O atoms, the surface with 4 SCH₃ on its Zr atom and 4 H on its O atoms and the surface without its Zr atom and with 4 H in its place. For the surface with 3 SCH₃ on its Zr atom and 3 H on its O atoms, DFT also relaxed a form that was found from another start, or on the matching slab of Hf. The vacancy was also searched without the limit on moves, which gained 0.1 eV at most. More starts were then made from these states' forms and their relatives' (with other ligands, or more or fewer, on this slab or a like one), and most were first relaxed and ranked with a second learned potential. Such a start led DFT to the given form of [the surface with 3 SCH₃ on its Zr atom and 3 H on its O atoms]. This record's counts and times leave out that ranking, and the starts that weren't kept. Molecules' shapes and spins were searched with the learned potential OrbMol-v2. DFT relaxed the lowest one or few of each, and its own lowest is given. A lower form may exist.", "crystal": "The bulk crystal is ZrO₂ in the space group P2_1/c, relaxed in r²SCAN+rVV10, with a 4×4×4 mesh of k-points."}, "known_errors": ["This sort missed our check against whether acetylacetone etches oxide powders continuously, a little or not at all, which tests only an order. Over 9 cases, the energy of an atom's whole removal from one flat face in r²SCAN+rVV10 put 7 of 20 like pairs (35%) in the measured order, where the mark was 75% and chance gives 50%. So these energies alone don't tell which oxides an acid etches. No other acid was tested. Split afterwards, 4 of 6 pairs of one valence were right, but only 3 of the other 14. The likely reason is that these energies lack the entropy of the gas that is used up, and so favour a metal that takes more ligands.", "A search with twice the effort and another seed led DFT to a form of one of the changed surfaces over 0.1 eV lower in 11 of 46 repeated cases (by up to 1.33 eV). Those repeats were made without any deeper search. On halides, slabs with 1.5 to 2.1 times the atoms changed 12 cases' energies by 0.076 eV on average (2.1% of their mean size), and by at most 0.22. VASP, on the same structures and where it found the same total moments, changed 26 cases' energies by 0.035 eV on average (1.3% of their mean size), and by at most 0.18. A finer k-mesh changed 24 cases' energies by 0.007 eV on average (0.2% of their mean size), and by at most 0.08.", "With two or more ligands on the atom, one search alone can miss a far lower form. ", "Molecules and crystals passed our check of the changes between like cases, against measured or tabulated enthalpies, which include the vibrations that these energies lack. r²SCAN+rVV10's mean errors, with their shares of the enthalpies' mean size, were 0.17 eV (5%) for 19 sublimations of halides, 0.10 eV (9%) for 13 gaseous dimers and adducts, 0.31 eV (33%) for 9 gas reactions that each exchange two to four F for Cl (half of it from InF₃ alone) and 0.33 eV (35%) for 4 reactions that form gaseous acetylacetonates. In the first two groups its values mostly lie above the enthalpies. On r²SCAN+rVV10's structures the four shares were 4, 8, 50 and 52% in HSE06-D3(BJ); 11, 10, 39 and 46% in rev-vdW-DF2; 43, 42, 41 and 53% in RPBE; 4, 5, 35 and 24% in ωB97M-V.", "Energies are electronic ones, extrapolated to no smearing, with no zero-point, thermal or entropy terms and no spin–orbit coupling. They hold for this slab and coverage, and the slab's size wasn't varied for this case.", "These are differences between minima. No barrier was calculated, nor any decomposition of the ligands, and each gas is the one written molecule, though some would condense or form larger ones."], "values": [{"quantity": "energy to take up the last ligand from its acid", "definition": "[the surface with 3 SCH₃ on its Zr atom and 3 H on its O atoms] + CH₃SH → [the surface with 4 SCH₃ on its Zr atom and 4 H on its O atoms]", "eV": {"r²SCAN+rVV10": -0.59, "HSE06-D3(BJ)": -0.6, "rev-vdW-DF2": -0.58, "RPBE": -0.71, "ωB97M-V": -0.48}, "agreement": "The 4 methods with dispersion agree on the sign, and span 0.12 eV, or 20% of r²SCAN+rVV10's value. RPBE, without dispersion, has the same sign as r²SCAN+rVV10."}, {"quantity": "energy for the atom to leave with its ligands", "definition": "[the surface with 4 SCH₃ on its Zr atom and 4 H on its O atoms] → [the surface without its Zr atom and with 4 H in its place] + Zr(SCH₃)₄", "eV": {"r²SCAN+rVV10": 5.02, "HSE06-D3(BJ)": 5.59, "rev-vdW-DF2": 4.43, "RPBE": 1.69, "ωB97M-V": 5.41}, "agreement": "The 4 methods with dispersion agree on the sign, and span 1.16 eV, or 23% of r²SCAN+rVV10's value. RPBE, without dispersion, has the same sign as r²SCAN+rVV10."}, {"quantity": "energy of the whole removal from this site", "definition": "[the starting surface] + 4 CH₃SH → [the surface without its Zr atom and with 4 H in its place] + Zr(SCH₃)₄", "eV": {"r²SCAN+rVV10": 1.09, "HSE06-D3(BJ)": 1.19, "rev-vdW-DF2": 1.14, "RPBE": 1.23, "ωB97M-V": 1.51}, "agreement": "The 4 methods with dispersion agree on the sign, and span 0.42 eV, or 39% of r²SCAN+rVV10's value. RPBE, without dispersion, has the same sign as r²SCAN+rVV10."}, {"quantity": "energy of the whole removal from the bulk crystal", "definition": "[one Zr atom's share of the bulk crystal] + 4 CH₃SH → Zr(SCH₃)₄ + 2 H₂O", "eV": {"r²SCAN+rVV10": 3.42, "HSE06-D3(BJ)": 3.4, "rev-vdW-DF2": 3.18, "RPBE": 2.46, "ωB97M-V": 3.83}, "agreement": "The 4 methods with dispersion agree on the sign, and span 0.65 eV, or 19% of r²SCAN+rVV10's value. RPBE, without dispersion, has the same sign as r²SCAN+rVV10."}], "notes": ["In the search for the surface with 3 SCH₃ on its Zr atom and 3 H on its O atoms, the learned potential met a form 0.81 eV below the given one, in which a ligand was no longer bonded to the reacting atom, and which DFT didn't calculate. That form was passed over, so the state may be metastable.", "With 3 SCH₃, 2 of the surface's own O have changed site. That state's energy includes this, on which the methods can differ much.", "In the search for the surface with 4 SCH₃ on its Zr atom and 4 H on its O atoms, the learned potential met a form 0.53 eV below its own lowest, in which a ligand broke up or bonded to another atom than a metal's, and which DFT didn't calculate. That form was passed over, so the state may be metastable.", "With 4 SCH₃, 1 of the surface's own O has changed site. That state's energy includes this, on which the methods can differ much.", "With 4 SCH₃, the Zr atom has moved 2.2 Å from its site, and is already partly removed."], "states": {"about": "All of these are r²SCAN+rVV10's, unless a key names another method. An atom's number is its place in the cell, and a bonded neighbour is any atom within about 1.3 times the sum of the covalent radii. A slab's gap and edges are those of the whole thin slab at its k-points, surface states and underside included, so they aren't the material's own. Where a molecule has no bound empty level, its LUMO is a state of its box. The dipole is the whole cell's, and is positive where its positive end is on top. Numbers differ from state to state. Positions are those of the reacting atom, its ligands and their bonded neighbours, or of the atoms around a vacancy, with the vacuum along +z.", "each": [{"state": "the starting surface", "formula": "Zr₃₆O₇₂", "bonded_neighbours_Å": {"Zr99": "O106 1.98, O75 2.00, O96 2.13, O78 2.26, O105 2.27, O102 2.28"}, "bonds_that_tie_it_to_the_surface_Å": {"Zr99": [1.98, 2.0, 2.13, 2.26, 2.27, 2.28]}, "bader_charges_e": {"Zr99": 2.65}, "gap_eV": {"r²SCAN+rVV10": 4.17, "HSE06-D3(BJ)": 5.26}, "band_edges_from_the_vacuum_eV": {"r²SCAN+rVV10": {"highest_filled": -6.88, "lowest_empty": -2.71}, "HSE06-D3(BJ)": {"highest_filled": -7.57, "lowest_empty": -2.31}}, "dipole_e_Å": 0.0, "positions_Å": "O75 -0.26 2.79 12.31; O78 -3.07 3.64 12.66; O96 0.11 5.24 13.88; Zr99 -1.19 3.55 13.91; O102 -2.42 1.66 14.27; O105 -2.34 5.45 14.36; O106 0.34 2.67 14.81"}, {"state": "the surface with 3 SCH₃ on its Zr atom and 3 H on its O atoms", "formula": "Zr₃₆C₃H₁₂S₃O₇₂", "other_starts_relaxed_by_dft_lie_higher_by_eV": [0.33, 0.65, 0.74, 0.97, 1.01, 1.02, 1.07, 1.09], "bonded_neighbours_Å": {"Zr99": "O75 2.02, O102 2.08, O78 2.12, O105 2.16, S122 2.76, S117 2.77, S112 2.79", "H109": "O108 0.97", "H110": "O106 0.97", "H111": "O96 0.96"}, "bonds_that_tie_it_to_the_surface_Å": {"Zr99": [2.02, 2.08, 2.12, 2.16]}, "ligands'_bonds_to_metal_atoms_Å": ["SCH₃: S112–Zr89 2.78, S112–Zr99 2.79", "SCH₃: S117–Zr82 2.74, S117–Zr99 2.77", "SCH₃: S122–Zr88 2.62, S122–Zr93 2.91, S122–Zr99 2.76"], "rise_from_its_starting_place_Å": 0.14, "bader_charges_e": {"Zr99": 2.53, "S112": -0.65, "S117": -0.63, "S122": -0.65, "sum over the ligands": -1.84}, "gap_eV": {"r²SCAN+rVV10": 3.47, "HSE06-D3(BJ)": 4.34}, "dipole_e_Å": 0.48}, {"state": "the surface with 4 SCH₃ on its Zr atom and 4 H on its O atoms", "formula": "Zr₃₆C₄H₁₆S₄O₇₂", "other_starts_relaxed_by_dft_lie_higher_by_eV": [0.26, 0.31, 0.48, 0.52, 0.62, 0.73], "bonded_neighbours_Å": {"Zr99": "O105 2.01, O96 2.12, S112 2.50, S122 2.57, S117 2.60, S128 2.74", "H109": "O108 0.97", "H110": "O102 0.97", "H111": "O106 0.97", "H127": "O75 0.97"}, "bonds_that_tie_it_to_the_surface_Å": {"Zr99": [2.01, 2.12]}, "ligands'_bonds_to_metal_atoms_Å": ["SCH₃: S112–Zr99 2.50", "SCH₃: S117–Zr82 2.75, S117–Zr99 2.60", "SCH₃: S122–Zr93 2.75, S122–Zr99 2.57", "SCH₃: S128–Zr89 2.84, S128–Zr99 2.74"], "rise_from_its_starting_place_Å": 1.83, "bader_charges_e": {"Zr99": 2.33, "S112": -0.56, "S117": -0.65, "S122": -0.57, "S128": -0.65, "sum over the ligands": -2.32}, "gap_eV": {"r²SCAN+rVV10": 3.11, "HSE06-D3(BJ)": 3.93}, "band_edges_from_the_vacuum_eV": {"r²SCAN+rVV10": {"highest_filled": -5.49, "lowest_empty": -2.38}, "HSE06-D3(BJ)": {"highest_filled": -5.96, "lowest_empty": -2.04}}, "dipole_e_Å": 0.31, "positions_Å": "O75 -0.23 2.69 12.37; Zr82 1.58 1.79 13.24; Zr89 -4.21 2.16 13.51; Zr93 -1.10 7.24 13.65; O96 0.18 5.47 14.26; Zr99 -1.19 4.83 15.74; O102 -2.32 1.35 14.41; O105 -2.44 5.73 14.45; O106 2.49 7.33 14.96; O108 -5.28 6.34 14.91; H109 -5.31 5.66 15.60; H110 -1.69 1.94 14.85; H111 1.94 7.45 15.75; S112 -1.39 4.42 18.20; C113 0.24 4.90 18.87; H114 0.30 4.55 19.90; H115 1.05 4.45 18.30; H116 0.36 5.98 18.85; S117 0.49 2.86 15.53; C118 0.44 1.53 16.78; H119 -0.01 1.93 17.68; H120 -0.14 0.69 16.41; H121 1.46 1.21 16.97; S122 -0.45 7.22 16.32; C123 -1.78 7.99 17.28; H124 -2.75 7.78 16.83; H125 -1.61 9.07 17.30; H126 -1.76 7.59 18.30; H127 -1.04 3.05 12.76; S128 -3.59 3.53 15.91; C129 -3.67 2.17 17.12; H130 -4.54 1.54 16.90; H131 -2.77 1.57 17.08; H132 -3.78 2.59 18.12"}, {"state": "CH₃SH", "formula": "CH₄S", "bonded_neighbours_Å": {"H1": "S2 1.34"}, "bader_charges_e": {"H1": -0.06, "S2": 0.02}}, {"state": "the surface without its Zr atom and with 4 H in its place", "formula": "Zr₃₅H₄O₇₂", "other_starts_relaxed_by_dft_lie_higher_by_eV": [0.0, 0.19, 0.49], "bonded_neighbours_Å": {"H108": "O96 0.98", "H109": "O75 0.97", "H110": "O105 0.96", "H111": "O107 0.96", "O75": "H109 0.97, Zr54 2.12, Zr82 2.20", "O105": "H110 0.96, Zr82 2.02", "O78": "Zr89 2.07, Zr57 2.12, Zr84 2.13", "O96": "H108 0.98, Zr88 2.08, Zr93 2.30", "O104": "Zr93 1.97, Zr84 1.98", "O101": "Zr89 2.03, Zr92 2.04"}, "gap_eV": {"r²SCAN+rVV10": 4.17, "HSE06-D3(BJ)": 5.26}, "dipole_e_Å": 0.02, "positions_Å": "O75 -0.24 2.71 12.35; O78 -3.18 3.64 12.64; O96 0.27 5.40 14.32; O101 -2.58 1.35 14.42; O104 -2.45 5.73 14.42; O105 0.59 2.71 14.96; O107 -5.34 6.37 14.97; H108 0.10 4.48 14.63; H109 -1.03 3.03 12.81; H110 -0.25 2.36 15.27; H111 -5.59 5.60 15.50"}, {"state": "Zr(SCH₃)₄", "formula": "ZrC₄H₁₂S₄", "other_starts_relaxed_by_dft_lie_higher_by_eV": [0.0], "bonded_neighbours_Å": {"Zr1": "S7 2.41, S12 2.42, S17 2.42, S2 2.46"}, "bader_charges_e": {"Zr1": 2.07, "S2": -0.58, "S7": -0.5, "S12": -0.53, "S17": -0.53}, "homo_lumo_gap_eV": {"r²SCAN+rVV10": 3.33, "HSE06-D3(BJ)": 4.1}, "positions_Å": "Zr1 9.39 9.67 9.20; S2 7.11 9.06 8.51; C3 7.17 8.93 6.68; H4 6.17 9.16 6.31; H5 7.43 7.92 6.39; H6 7.88 9.63 6.25; S7 9.34 10.93 11.26; C8 8.17 9.66 11.84; H9 8.54 9.24 12.77; H10 8.05 8.81 11.14; H11 7.18 10.10 11.98; S12 10.73 7.70 9.59; C13 10.21 6.95 8.00; H14 11.10 6.55 7.52; H15 9.49 6.16 8.18; H16 9.77 7.68 7.32; S17 10.52 10.91 7.46; C18 9.17 12.15 7.48; H19 8.73 12.21 6.48; H20 9.58 13.12 7.76; H21 8.36 11.90 8.18"}, {"state": "H₂O", "formula": "H₂O", "bonded_neighbours_Å": {"H1": "O2 0.96"}, "bader_charges_e": {"H1": 0.57, "O2": -1.14}}]}, "run_times": ["r²SCAN+rVV10 relaxation in our DFT code, with the learned potential PET-MAD choosing the steps, 24 runs (108 to 132 atoms): 32 to 236 s each on 16 vCPUs (AMD EPYC, AMD EPYC 9755, Intel Xeon).", "r²SCAN+rVV10 single point in our DFT code, with a search for lower electronic states, 24 runs (108 to 132 atoms): 66 to 300 s each on 16 vCPUs (AMD EPYC, AMD EPYC 9755, Intel Xeon, Intel Xeon 6975P-C).", "search for low forms with the learned potential PET-MAD and D3(BJ), 10 runs (111 to 132 atoms): 1,216 to 7,012 s each on 16 vCPUs (AMD EPYC, Intel Xeon).", "search for low forms with the learned potential PET-MAD and D3(BJ), 2 runs (108 to 111 atoms): 1,792 to 2,085 s each on 32 vCPUs (AMD EPYC, Intel Xeon).", "rev-vdW-DF2 single point in our DFT code, with a search for lower electronic states, 5 runs (108 to 132 atoms): 32 to 102 s each on 16 vCPUs (AMD EPYC, AMD EPYC 9755, Intel Xeon).", "RPBE single point in our DFT code, with a search for lower electronic states, 5 runs (108 to 132 atoms): 24 to 68 s each on 16 vCPUs (AMD EPYC, AMD EPYC 9755, Intel Xeon 6975P-C).", "HSE06-D3(BJ) single point in our DFT code, with a search for lower electronic states, 3 runs (108 to 111 atoms): 19 to 20 s each on one H200.", "ωB97M-V single point in our DFT code, with a search for lower electronic states, 3 runs (108 to 111 atoms): 36 to 47 s each on one H200.", "HSE06-D3(BJ) single point in our DFT code, with a search for lower electronic states, 2 runs (126 to 132 atoms): 21 to 22 s each on one H100.", "ωB97M-V single point in our DFT code, with a search for lower electronic states, 2 runs (126 to 132 atoms): 47 to 50 s each on one H100.", "search for a molecule's low forms with the learned potential OrbMol-v2, 3 runs (3 to 21 atoms): 8 to 80 s each on 8 vCPUs (AMD EPYC, Intel Xeon).", "r²SCAN+rVV10 relaxation of a molecule in our DFT code, with the learned potential OrbMol-v2 choosing the steps, 4 runs (3 to 21 atoms): 14 to 155 s each on 16 vCPUs (AMD EPYC, Intel Xeon).", "r²SCAN+rVV10 single point of a molecule in our DFT code, with a search for lower electronic states, 2 runs (3 to 6 atoms): 32 to 41 s each on 8 vCPUs (AMD EPYC).", "rev-vdW-DF2 single point of a molecule in our DFT code, with a search for lower electronic states, 2 runs (3 to 6 atoms): 18 to 25 s each on 8 vCPUs (AMD EPYC).", "RPBE single point of a molecule in our DFT code, with a search for lower electronic states, 2 runs (3 to 6 atoms): 11 to 13 s each on 8 vCPUs (AMD EPYC).", "HSE06-D3(BJ) single point of a molecule in our DFT code, with a search for lower electronic states, 2 runs (3 to 6 atoms): 20 to 25 s each on 8 vCPUs (AMD EPYC).", "ωB97M-V single point of a molecule in our DFT code, with a search for lower electronic states, 2 runs (3 to 6 atoms): 66 to 85 s each on 8 vCPUs (AMD EPYC).", "r²SCAN+rVV10 single point of a molecule in our DFT code, with a search for lower electronic states, 2 runs (21 atoms): 65 to 135 s each on 16 vCPUs (AMD EPYC, Intel Xeon).", "rev-vdW-DF2 single point of a molecule in our DFT code, with a search for lower electronic states (21 atoms): 51 s on 16 vCPUs (AMD EPYC).", "RPBE single point of a molecule in our DFT code, with a search for lower electronic states (21 atoms): 40 s on 16 vCPUs (Intel Xeon).", "HSE06-D3(BJ) single point of a molecule in our DFT code, with a search for lower electronic states (21 atoms): 10 s on one H100.", "ωB97M-V single point of a molecule in our DFT code, with a search for lower electronic states (21 atoms): 24 s on one H100.", "r²SCAN+rVV10 single point of the bulk crystal in our DFT code, with a search for lower electronic states (12 atoms): 8 s on 16 vCPUs (AMD EPYC).", "rev-vdW-DF2 single point of the bulk crystal in our DFT code, with a search for lower electronic states (12 atoms): 7 s on 16 vCPUs (AMD EPYC).", "RPBE single point of the bulk crystal in our DFT code, with a search for lower electronic states (12 atoms): 6 s on 16 vCPUs (AMD EPYC).", "HSE06-D3(BJ) single point of the bulk crystal in our DFT code, with a search for lower electronic states (12 atoms): 18 s on one H200.", "ωB97M-V single point of the bulk crystal in our DFT code, with a search for lower electronic states (12 atoms): 17 s on one H200."]}